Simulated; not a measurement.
{"formula": "BPO4", "space_group": "I-4", "property": "a U for most anions' p and metals' d shells, and the gap", "method": {"name": "ACBN0, starting from the crystal as relaxed in r²SCAN", "program": "Octopus 16.4; Quantum ESPRESSO 7.5", "run_in": "PBEsol+U by ACBN0", "as_run": ["Octopus calculated a U, less its J, for each shell below, from its own orbitals and occupations by ACBN0, self-consistently in PBEsol, without spin or spin–orbit coupling and with no atom moved."], "by_quantity": ["band gap: PBEsol with ACBN0's U's"], "in_general": "ACBN0 gives most anions' p shells and most metals' filled or filling d shells a U, from their Hartree–Fock energy, self-consistently in PBEsol without spin–orbit coupling. Its orbitals aren't orthogonalised, which can change gaps by 1 eV. A magnet starts from its ground state's order, and its orbitals' states aren't searched. On 67 crystals, four magnetic, our tests missed measured gaps by 0.5 eV on average, and by up to 2.4. Octopus calculates the U's and the bands, and Quantum ESPRESSO checks the gap with the same U's. Our own scripts read the gaps from them."}, "notes": ["Octopus calculated a U, less its J, for each shell below, from its own orbitals and occupations by ACBN0, self-consistently in PBEsol, without spin or spin–orbit coupling and with no atom moved.", "The band edges were sought on the k-mesh, and at the ground state's own edges and nearest valleys."], "values": {"band_gap_by_ACBN0_in_eV": 10.36, "mean_U_of_the_most_electronegative_anion's_p_shell_by_ACBN0_in_eV": 8.4}, "structure": {"cell": {"a": 4.352, "c": 6.659}, "sites": [["B", "2a", 0, 0, 0], ["P", "2c", 0, 0.5, 0.25], ["O", "8g", 0.1387, 0.2414, 0.1231]], "relaxed_in": "r²SCAN", "starting_structure": "a measured one from the Crystallography Open Database"}, "notes_on_the_results": {"notes": ["Hubbard U: O 2p 8.45 and P 3p 0.75 eV. No other shell gets one. A state counts towards a U by its share on that shell, so the U is smaller, often by half, where the shell's band mixes with another.", "Band gap: those U's give 10.36 eV (Quantum ESPRESSO, which checks it, gives 10.38 eV). It is indirect, and the least direct one is 10.69 eV. In plain PBEsol, on the same structure, the gap is 7.49 eV."]}, "run_times": {"this_calculation": ["Octopus, PBEsol ACBN0 self-consistent DFT+U ground state with a second run without U (6 atoms, 4×4×4 k-mesh, 28×26×28 real-space grid): 2.4 min on 16 vCPUs (AMD EPYC)."]}}